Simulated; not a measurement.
{"series": "Dopants on 1.56% of the Sb sites of InSb (2.3×10²⁰ cm⁻³)", "what_changes": "the dopant", "about": "These values are gathered from the members' own records, and the series may have further members that aren't given here. A pair of members is compared in the methods that have both. The methods disagree on it if two put it in opposite orders, each by more than any stated margin, and it's otherwise too close to tell if one is within that margin. Signs are counted likewise. A percentage is null where the mean size is within the margin. Agreement between methods doesn't show that they're right.", "quantities": [{"quantity": "free electrons for each dopant, with holes negative", "methods_and_checks": ["Plane-wave PAW calculations in VASP 6.6.1 (our patched build) of ordered supercells with the undoped lattice, on r²SCAN's structures (with rVV10 in a layered host), with no spin–orbit coupling. Our own script unfolds their bands onto the host's."], "agreement": {"margin": 0.15, "all methods": {"on_each_pair's_order": {"agree": 27, "disagree": 0, "too_close_to_tell": 9}}, "TASK against r²SCAN": {"on_each_pair's_order": {"agree": 27, "disagree": 0, "too_close_to_tell": 9}, "mean_difference": 0.0, "mean_absolute_difference_as_percent_of_the_mean_size": 0.0}, "LAK against r²SCAN": {"on_each_pair's_order": {"agree": 27, "disagree": 0, "too_close_to_tell": 9}, "mean_difference": 0.0, "mean_absolute_difference_as_percent_of_the_mean_size": 0.0}}}, {"quantity": "the gap between the cell's own filled and empty bands, at the undoped lattice, in eV"}, {"quantity": "the change in the gap between the host's band edges, at the undoped lattice, in eV", "methods_and_checks": ["Plane-wave PAW calculations in VASP 6.6.1 (our patched build) of ordered supercells with the undoped lattice, on r²SCAN's structures (with rVV10 in a layered host), with no spin–orbit coupling. Our own script unfolds their bands onto the host's. None of these functionals has the carriers' dynamical screening, which narrows a real doped crystal's gap, and only the hybrid has part of their exchange. The gap's narrowing by carriers missed our check: for Si in β-Ga₂O₃ and Zn in GaAs, HSE06 gave only about 12% of that inferred from measurements, and the meta-GGAs about 5%. For 11 isovalent dopants in tetrahedral hosts and In₂O₃, HSE06's change of gap, with the lattice free, always had the measured sign, and a median error of 0.02 eV, or 18% (15 to 34% in the meta-GGAs). It missed our check on the differences between one host's dopants. The array's shape matters. For 147 dopants in two shapes of cell, scaled to one concentration, r²SCAN's change of gap differed by a median of 0.012 eV (28% of it), and for one in ten by over 0.04 eV, or more than its own size. The edges are the host's own, at Γ and at Γ, and each is the mean of any states that the dopant splits, at one k-point of the cell. Its own states, a split-off one or another valley may lie further into the gap."], "agreement": {"margin": 0.01, "all methods": {"on_each_pair's_order": {"agree": 25, "disagree": 0, "too_close_to_tell": 3}}, "TASK against r²SCAN": {"on_each_pair's_order": {"agree": 26, "disagree": 0, "too_close_to_tell": 2}, "mean_difference": -0.004, "mean_absolute_difference_as_percent_of_the_mean_size": 8.0}, "LAK against r²SCAN": {"on_each_pair's_order": {"agree": 25, "disagree": 0, "too_close_to_tell": 3}, "mean_difference": -0.0107, "mean_absolute_difference_as_percent_of_the_mean_size": 11.9}}}, {"quantity": "the change in the gap once the lattice is free, in eV", "methods_and_checks": ["Plane-wave PAW calculations in VASP 6.6.1 (our patched build) of ordered supercells with the undoped lattice, on r²SCAN's structures (with rVV10 in a layered host), with no spin–orbit coupling. Our own script unfolds their bands onto the host's. None of these functionals has the carriers' dynamical screening, which narrows a real doped crystal's gap, and only the hybrid has part of their exchange. The gap's narrowing by carriers missed our check: for Si in β-Ga₂O₃ and Zn in GaAs, HSE06 gave only about 12% of that inferred from measurements, and the meta-GGAs about 5%. For 11 isovalent dopants in tetrahedral hosts and In₂O₃, HSE06's change of gap, with the lattice free, always had the measured sign, and a median error of 0.02 eV, or 18% (15 to 34% in the meta-GGAs). It missed our check on the differences between one host's dopants. The array's shape matters. For 147 dopants in two shapes of cell, scaled to one concentration, r²SCAN's change of gap differed by a median of 0.012 eV (28% of it), and for one in ten by over 0.04 eV, or more than its own size. The edges are the host's own, at Γ and at Γ, and each is the mean of any states that the dopant splits, at one k-point of the cell. Its own states, a split-off one or another valley may lie further into the gap. To that is added the undoped host's change of gap, in r²SCAN, under the strain that would free the doped cell."], "agreement": {"margin": 0.01, "all methods": {"on_each_pair's_order": {"agree": 10, "disagree": 0}}, "TASK against r²SCAN": {"on_each_pair's_order": {"agree": 10, "disagree": 0}, "mean_difference": -0.0086, "mean_absolute_difference_as_percent_of_the_mean_size": 11.6}, "LAK against r²SCAN": {"on_each_pair's_order": {"agree": 10, "disagree": 0}, "mean_difference": -0.0126, "mean_absolute_difference_as_percent_of_the_mean_size": 14.9}}}, {"quantity": "the Fermi level's depth into the valence band, in eV", "methods_and_checks": ["Plane-wave PAW calculations in VASP 6.6.1 (our patched build) of ordered supercells with the undoped lattice, on r²SCAN's structures (with rVV10 in a layered host), with no spin–orbit coupling. Our own script unfolds their bands onto the host's. The rise of the absorption edge, or of the Fermi level over the valence edge, missed our check: for 10 donors in oxides and GaN, HSE06's was always above the measured one, by a median of 0.24 eV, or 82%, and the meta-GGAs' by 0.23 to 0.29 eV. It had the right order in 39 of the 41 pairs of one lab's samples that differ by over 0.05 eV. Between two shapes of cell, for 120 donors and acceptors in r²SCAN, the dopant's effect on the Fermi level differed by a median of 0.006 eV (2% of its depth), and for one in ten by over 0.04 eV (9%). Its effect on the mass differed by under 4% of the mass for nine in ten."], "agreement": {"margin": 0.03, "all methods": {"on_each_pair's_order": {"agree": 0, "disagree": 0, "too_close_to_tell": 3}}, "TASK against r²SCAN": {"on_each_pair's_order": {"agree": 0, "disagree": 0, "too_close_to_tell": 3}, "mean_difference": 0.007, "mean_absolute_difference_as_percent_of_the_mean_size": 5.6}, "LAK against r²SCAN": {"on_each_pair's_order": {"agree": 0, "disagree": 0, "too_close_to_tell": 3}, "mean_difference": -0.001, "mean_absolute_difference_as_percent_of_the_mean_size": 0.8}}}, {"quantity": "the holes' optical mass, in free electron masses", "methods_and_checks": ["Plane-wave PAW calculations in VASP 6.6.1 (our patched build) of ordered supercells with the undoped lattice, on r²SCAN's structures (with rVV10 in a layered host), with no spin–orbit coupling. Our own script unfolds their bands onto the host's. The masses missed our check against measured plasma energies: for 10 pairs of host and dopant, HSE06's median error was 32%, and the meta-GGAs' 19 to 34%. In HSE06, Mo in In₂O₃ got no mass, and counts as a miss. P in Ge was within 1%, Sn in In₂O₃ about 10% too light, C in GaAs 45% too heavy, and Nb in SrTiO₃ 65% too light. Two labs' masses for Al in ZnO themselves differ by a factor of 1.8. Between two shapes of cell, for 120 donors and acceptors in r²SCAN, the dopant's effect on the Fermi level differed by a median of 0.006 eV (2% of its depth), and for one in ten by over 0.04 eV (9%). Its effect on the mass differed by under 4% of the mass for nine in ten."], "agreement": {"margin": 0.03, "all methods": {"on_each_pair's_order": {"agree": 0, "disagree": 0, "too_close_to_tell": 3}}, "TASK against r²SCAN": {"on_each_pair's_order": {"agree": 0, "disagree": 0, "too_close_to_tell": 3}, "mean_difference": -0.011, "mean_absolute_difference_as_percent_of_the_mean_size": 3.1}, "LAK against r²SCAN": {"on_each_pair's_order": {"agree": 0, "disagree": 0, "too_close_to_tell": 3}, "mean_difference": 0.007, "mean_absolute_difference_as_percent_of_the_mean_size": 2.0}}}, {"quantity": "the holes' optical mass over that of the undoped host's rigid bands with as many, less one, in %", "methods_and_checks": ["Plane-wave PAW calculations in VASP 6.6.1 (our patched build) of ordered supercells with the undoped lattice, on r²SCAN's structures (with rVV10 in a layered host), with no spin–orbit coupling. Our own script unfolds their bands onto the host's. Between two shapes of cell, for 120 donors and acceptors in r²SCAN, the dopant's effect on the Fermi level differed by a median of 0.006 eV (2% of its depth), and for one in ten by over 0.04 eV (9%). Its effect on the mass differed by under 4% of the mass for nine in ten."], "agreement": {"margin": 8.0, "all methods": {"on_each_pair's_order": {"agree": 0, "disagree": 0, "too_close_to_tell": 3}}, "TASK against r²SCAN": {"on_each_pair's_order": {"agree": 0, "disagree": 0, "too_close_to_tell": 3}, "mean_difference": 0.0, "mean_absolute_difference_as_percent_of_the_mean_size": null}, "LAK against r²SCAN": {"on_each_pair's_order": {"agree": 0, "disagree": 0, "too_close_to_tell": 3}, "mean_difference": 0.0, "mean_absolute_difference_as_percent_of_the_mean_size": null}}}, {"quantity": "the rise of the vertical absorption edge with holes, at the undoped lattice, in eV", "methods_and_checks": ["Plane-wave PAW calculations in VASP 6.6.1 (our patched build) of ordered supercells with the undoped lattice, on r²SCAN's structures (with rVV10 in a layered host), with no spin–orbit coupling. Our own script unfolds their bands onto the host's. None of these functionals has the carriers' dynamical screening, which narrows a real doped crystal's gap, and only the hybrid has part of their exchange. The rise of the absorption edge, or of the Fermi level over the valence edge, missed our check: for 10 donors in oxides and GaN, HSE06's was always above the measured one, by a median of 0.24 eV, or 82%, and the meta-GGAs' by 0.23 to 0.29 eV. It had the right order in 39 of the 41 pairs of one lab's samples that differ by over 0.05 eV."], "agreement": {"margin": 0.03, "all methods": {"on_each_pair's_order": {"agree": 2, "disagree": 0, "too_close_to_tell": 1}}, "TASK against r²SCAN": {"on_each_pair's_order": {"agree": 2, "disagree": 0, "too_close_to_tell": 1}, "mean_difference": 0.00133, "mean_absolute_difference_as_percent_of_the_mean_size": 4.1}, "LAK against r²SCAN": {"on_each_pair's_order": {"agree": 2, "disagree": 0, "too_close_to_tell": 1}, "mean_difference": -0.013, "mean_absolute_difference_as_percent_of_the_mean_size": 6.7}}}, {"quantity": "the lattice's mean linear strain over the dopants' density, in Å³", "methods_and_checks": ["r²SCAN in VASP 6.6.1 (our patched build): the stress of an ordered supercell, relaxed at the undoped lattice, over the host's stiffness. Against measured lattices, for 17 dopants in Si, Ge, diamond, GaAs, GaSb and two oxides, the median error in the strain over the dopants' density was 0.25 Å³, or 9%, with every sign right, which passed our check. In those oxides, Nb's in SrTiO₃ was 1% too large, and Sn's in In₂O₃ 37% too small. It has no layered host."]}, {"quantity": "the scattering potential for holes, in eV Å³", "methods_and_checks": ["Plane-wave PAW calculations in VASP 6.6.1 (our patched build) of ordered supercells with the undoped lattice, on r²SCAN's structures (with rVV10 in a layered host), with no spin–orbit coupling. Our own script unfolds their bands onto the host's. The array folds host states near the valence edge onto each other, and the dopant's self-consistent potential mixes them. The scattering potential is the root-mean-square matrix element between those that first become nearly level, about 0.18 eV from the edge and 0.42 Å⁻¹ apart, times the cell's volume. Where a second band is nearly level at the same wavevector, the mean includes the element with it too, which may be zero by symmetry. In the Born approximation the rate of scattering between them goes as its square. It isn't a mobility, and says nothing of scattering between other states. It's left out where the dopant mixes them strongly with further levels. It hasn't been checked against measurements."], "agreement": {"margin": 10.0, "all methods": {"on_each_pair's_order": {"agree": 3, "disagree": 0}}, "TASK against r²SCAN": {"on_each_pair's_order": {"agree": 3, "disagree": 0}, "mean_difference": -0.667, "mean_absolute_difference_as_percent_of_the_mean_size": 2.1}, "LAK against r²SCAN": {"on_each_pair's_order": {"agree": 3, "disagree": 0}, "mean_difference": -1.33, "mean_absolute_difference_as_percent_of_the_mean_size": 4.2}}}, {"quantity": "the Fermi level's depth into the conduction band, in eV", "methods_and_checks": ["Plane-wave PAW calculations in VASP 6.6.1 (our patched build) of ordered supercells with the undoped lattice, on r²SCAN's structures (with rVV10 in a layered host), with no spin–orbit coupling. Our own script unfolds their bands onto the host's. The rise of the absorption edge, or of the Fermi level over the valence edge, missed our check: for 10 donors in oxides and GaN, HSE06's was always above the measured one, by a median of 0.24 eV, or 82%, and the meta-GGAs' by 0.23 to 0.29 eV. It had the right order in 39 of the 41 pairs of one lab's samples that differ by over 0.05 eV. Between two shapes of cell, for 120 donors and acceptors in r²SCAN, the dopant's effect on the Fermi level differed by a median of 0.006 eV (2% of its depth), and for one in ten by over 0.04 eV (9%). Its effect on the mass differed by under 4% of the mass for nine in ten."], "agreement": {"margin": 0.03, "all methods": {"on_each_pair's_order": {"agree": 2, "disagree": 0, "too_close_to_tell": 1}}, "TASK against r²SCAN": {"on_each_pair's_order": {"agree": 2, "disagree": 0, "too_close_to_tell": 1}, "mean_difference": 0.0523, "mean_absolute_difference_as_percent_of_the_mean_size": 5.9}, "LAK against r²SCAN": {"on_each_pair's_order": {"agree": 2, "disagree": 0, "too_close_to_tell": 1}, "mean_difference": -0.0743, "mean_absolute_difference_as_percent_of_the_mean_size": 8.4}}}, {"quantity": "the electrons' optical mass, in free electron masses", "methods_and_checks": ["Plane-wave PAW calculations in VASP 6.6.1 (our patched build) of ordered supercells with the undoped lattice, on r²SCAN's structures (with rVV10 in a layered host), with no spin–orbit coupling. Our own script unfolds their bands onto the host's. The masses missed our check against measured plasma energies: for 10 pairs of host and dopant, HSE06's median error was 32%, and the meta-GGAs' 19 to 34%. In HSE06, Mo in In₂O₃ got no mass, and counts as a miss. P in Ge was within 1%, Sn in In₂O₃ about 10% too light, C in GaAs 45% too heavy, and Nb in SrTiO₃ 65% too light. Two labs' masses for Al in ZnO themselves differ by a factor of 1.8. Between two shapes of cell, for 120 donors and acceptors in r²SCAN, the dopant's effect on the Fermi level differed by a median of 0.006 eV (2% of its depth), and for one in ten by over 0.04 eV (9%). Its effect on the mass differed by under 4% of the mass for nine in ten."], "agreement": {"margin": 0.01, "all methods": {"on_each_pair's_order": {"agree": 0, "disagree": 0, "too_close_to_tell": 3}}, "TASK against r²SCAN": {"on_each_pair's_order": {"agree": 0, "disagree": 0, "too_close_to_tell": 3}, "mean_difference": 0.0167, "mean_absolute_difference_as_percent_of_the_mean_size": 10.3}, "LAK against r²SCAN": {"on_each_pair's_order": {"agree": 0, "disagree": 0, "too_close_to_tell": 3}, "mean_difference": 0.00467, "mean_absolute_difference_as_percent_of_the_mean_size": 2.9}}}, {"quantity": "the electrons' optical mass over that of the undoped host's rigid bands with as many, less one, in %", "methods_and_checks": ["Plane-wave PAW calculations in VASP 6.6.1 (our patched build) of ordered supercells with the undoped lattice, on r²SCAN's structures (with rVV10 in a layered host), with no spin–orbit coupling. Our own script unfolds their bands onto the host's. Between two shapes of cell, for 120 donors and acceptors in r²SCAN, the dopant's effect on the Fermi level differed by a median of 0.006 eV (2% of its depth), and for one in ten by over 0.04 eV (9%). Its effect on the mass differed by under 4% of the mass for nine in ten."], "agreement": {"margin": 8.0, "all methods": {"on_each_pair's_order": {"agree": 0, "disagree": 0, "too_close_to_tell": 3}}, "TASK against r²SCAN": {"on_each_pair's_order": {"agree": 0, "disagree": 0, "too_close_to_tell": 3}, "mean_difference": 1.33, "mean_absolute_difference_as_percent_of_the_mean_size": null}, "LAK against r²SCAN": {"on_each_pair's_order": {"agree": 0, "disagree": 0, "too_close_to_tell": 3}, "mean_difference": 0.0, "mean_absolute_difference_as_percent_of_the_mean_size": null}}}, {"quantity": "the rise of the vertical absorption edge with electrons, at the undoped lattice, in eV", "methods_and_checks": ["Plane-wave PAW calculations in VASP 6.6.1 (our patched build) of ordered supercells with the undoped lattice, on r²SCAN's structures (with rVV10 in a layered host), with no spin–orbit coupling. Our own script unfolds their bands onto the host's. None of these functionals has the carriers' dynamical screening, which narrows a real doped crystal's gap, and only the hybrid has part of their exchange. The rise of the absorption edge, or of the Fermi level over the valence edge, missed our check: for 10 donors in oxides and GaN, HSE06's was always above the measured one, by a median of 0.24 eV, or 82%, and the meta-GGAs' by 0.23 to 0.29 eV. It had the right order in 39 of the 41 pairs of one lab's samples that differ by over 0.05 eV."], "agreement": {"margin": 0.03, "all methods": {"on_each_pair's_order": {"agree": 0, "disagree": 0, "too_close_to_tell": 3}}, "TASK against r²SCAN": {"on_each_pair's_order": {"agree": 0, "disagree": 0, "too_close_to_tell": 3}, "mean_difference": 0.0723, "mean_absolute_difference_as_percent_of_the_mean_size": 8.4}, "LAK against r²SCAN": {"on_each_pair's_order": {"agree": 0, "disagree": 0, "too_close_to_tell": 3}, "mean_difference": -0.081, "mean_absolute_difference_as_percent_of_the_mean_size": 9.4}}}, {"quantity": "the scattering potential for electrons, in eV Å³", "methods_and_checks": ["Plane-wave PAW calculations in VASP 6.6.1 (our patched build) of ordered supercells with the undoped lattice, on r²SCAN's structures (with rVV10 in a layered host), with no spin–orbit coupling. Our own script unfolds their bands onto the host's. The array folds host states near the conduction edge onto each other, and the dopant's self-consistent potential mixes them. The scattering potential is the root-mean-square matrix element between those that first become nearly level, about 0.75 eV from the edge and 0.83 Å⁻¹ apart, times the cell's volume. Where a second band is nearly level at the same wavevector, the mean includes the element with it too, which may be zero by symmetry. In the Born approximation the rate of scattering between them goes as its square. It isn't a mobility, and says nothing of scattering between other states. It's left out where the dopant mixes them strongly with further levels. It hasn't been checked against measurements."], "agreement": {"margin": 10.0, "all methods": {"on_each_pair's_order": {"agree": 1, "disagree": 0}}, "TASK against r²SCAN": {"on_each_pair's_order": {"agree": 1, "disagree": 0}, "mean_difference": 9.0, "mean_absolute_difference_as_percent_of_the_mean_size": 15.3}, "LAK against r²SCAN": {"on_each_pair's_order": {"agree": 1, "disagree": 0}, "mean_difference": 9.5, "mean_absolute_difference_as_percent_of_the_mean_size": 16.1}}}]}